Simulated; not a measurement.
{"formula": "Ni2B", "space_group": "Fddd", "property": "optical response and colour of a metal", "method": {"name": "r²SCAN", "program": "dft", "known_error": "In our tests on 21 metals, its reflectance near 633 nm missed the measured one by 4 percentage points in the median, but by 19 to 28 in copper, TiN and AuAl₂, and in an earlier test by 38 in VN."}, "notes": ["The spectrum is that of independent particles, without local fields or spin–orbit coupling. The free electrons' damping isn't calculated, but taken as 0.1 eV. The transitions between bands are smeared by 0.1 eV, and their lifetimes, which would smooth peaks and dips, are left out.", "A reflectance is a flat surface's at normal incidence, and the colour is that of its mirror reflection in daylight. They and ε are means over polarisations. The film is free-standing and has that mean ε, and the sunlight is AM1.5G. The sphere is far smaller than the wavelength, and a value for a range is a mean over photon energy.", "The lowest plasmon is taken as the first energy at which ε₁ rises through zero with an ε₂ under 2, or under 5 if that zero is sharp. The strongest peak of energy loss can lie far higher. Over 8 eV ε₁ often grazes zero, so the plasmon can be many eV wide, and another zero could have counted. Its energy hasn't been tested against measurement."], "structure": {"origin_choice": 2, "cell": {"a": 4.061, "b": 7.22, "c": 13.979}, "sites": [["Ni", "16f", 0.125, 0.2893, 0.125], ["Ni", "16g", 0.125, 0.125, 0.541], ["B", "16g", 0.125, 0.125, 0.0009]], "relaxed_in": "r²SCAN", "starting_structure": "a calculated one from the Alexandria database"}, "values": {"unscreened_plasma_energy_of_free_electrons_eV": 3.81, "least_unscreened_plasma_energy_over_polarisations_eV": 2.98, "polarisation_of_plasmon_and_onset": "along b", "lowest_plasmon_eV": 23.04, "interband_onset_eV": null, "reflectance_percent": {"450 nm": 52, "550 nm": 58, "633 nm": 57, "650 nm": 57}, "permittivity_at_633_nm": {"ε1": -3.1, "ε2": 20}, "interband_ε2": {"0.5 eV": 69, "0.75 eV": 48, "1 eV": 40, "1.25 eV": 34, "1.5 eV": 27, "2 eV": 20, "3 eV": 11, "5 eV": 7.7}, "plasmonic_quality_−ε1/ε2_at_633_nm": 0.15, "colour_CIELAB": {"L*": 80, "a*": -1, "b*": 5, "C*": 5}, "sunlight_absorbed_by_an_opaque_piece_percent": 38, "daylight_through_a_10_nm_film_percent": 24, "width_of_hyperbolic_range_eV": 0.0, "absorption_of_a_small_sphere_in_water_um2_per_um3": {"400 to 700 nm": 18, "700 to 1350 nm": 4.8}, "mean_interband_ε2_from_800_to_2500_nm": 41}, "ground_state": {"method": "r²SCAN", "program": "dft", "energy_above_hull_meV_per_atom": 24, "magnetic_order": "none"}, "notes_on_the_results": {"notes": ["The free electrons' plasma energy is 3.81 eV (4.1 along a, 4.2 along b and 3.0 along c). The plasmon is given for light polarised along b, where the crystal conducts best. That polarisation's ε₁ first rises through zero at 3.78 eV, but with an ε₂ of 7.4 that is too damped to count as a plasmon. The lowest zero that is sharp, or has little loss, is the plasmon at 23.04 eV.", "For light polarised along b, the ε₂ of the transitions between bands is already over 1 at 0.3 eV, the lowest energy that is looked at, so no onset is given. A clear window, in which it stays under 1 just above the plasmon, is looked for only where the plasmon lies under 5 eV.", "The absorption of a small sphere of it in water has no strong, clear peak between 0.5 and 5 eV, but rises to 53 μm² per μm³ by 5 eV. The sphere's plasmon needs ε₁ near −3.5 and a small ε₂.", "From 3.78 eV to 7.26 eV, ε₁ is negative for one polarisation and positive for another, and that is the widest of several such stretches. But to count as hyperbolic it has to be larger in size than ε₂ in both, and no such range is 0.05 eV wide. Within that stretch it comes nearest at 5.59 eV, where ε is 0.18 + 6.0i along a, 2.5 + 7.6i along b and −2.5 + 7.7i along c.", "The remaining notes are on the crystal's structure and ground state.", "The crystal lies 24 meV per atom above another structure of this formula, a measured one (COD 1511265) in space group I4/mcm."]}, "run_times": {"this_property": ["r²SCAN single point with independent-particle optics (12 atoms, 648 k-points, 157 bands, k·p interpolation between the k-points): 3.4 min on 4 vCPUs (AMD EPYC)."]}}